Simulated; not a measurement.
{"material": "amorphous Hf₆₅Ti₁₉La₁₆ oxide", "nominal_atomic_percent": {"Hf": 22.26, "La": 5.48, "O": 65.75, "Ti": 6.51}, "how_its_cells_were_made": "The learned potential PET-MAD-S 1.6 cooled 6 melts of about 99 atoms (starting temperature 4300 to 4500 K) at 94 to 99 K/ps, with its pressure corrected to DFT's, to 45% of their starting temperature, and then to 300 K in a few ps. VASP, in r²SCAN+rVV10 without spin, then relaxed each glass's atoms and volume at 0 K. Springs kept the hot anions from pairing. So fast a quench leaves more disorder than a real glass has, and the composition may really crystallise or unmix.", "cell": "Number 4 of 6. One cell's values scatter about the glass's.", "atoms_in_the_cell": {"Hf": 22, "La": 6, "O": 65, "Ti": 6}, "structure": {"method": "A learned potential's quench, last relaxed in r²SCAN+rVV10 by our DFT code.", "cubic_cell_side_angstrom": 10.818, "positions_angstrom": {"Hf": [[8.46, 4.12, 5.35], [0.35, 1.72, 9.71], [8.59, 3.59, 10.12], [9.04, 6.97, 0.29], [1.61, 9.64, 4.48], [2.18, 2.6, 3.07], [2.66, 10.3, 7.95], [1.38, 5.55, 5.34], [5.53, 8.96, 0.93], [8.84, 1.08, 7.3], [8.85, 10.7, 0.05], [7.08, 6.94, 3.24], [6.0, 1.82, 9.36], [5.44, 5.74, 6.24], [3.42, 6.62, 2.73], [7.59, 9.05, 5.44], [3.19, 3.61, 8.52], [5.24, 3.76, 3.16], [3.29, 0.77, 0.12], [9.84, 4.81, 2.46], [10.81, 4.62, 8.19], [1.75, 4.67, 0.43]], "La": [[5.89, 5.49, 0.06], [3.31, 6.84, 8.8], [1.35, 8.6, 0.68], [5.9, 9.19, 8.51], [5.38, 1.73, 5.83], [9.53, 0.95, 3.81]], "O": [[7.59, 7.18, 9.69], [10.75, 3.66, 10.3], [5.87, 4.11, 5.09], [2.31, 2.61, 10.25], [2.39, 1.14, 1.81], [0.25, 5.87, 3.69], [1.65, 5.13, 9.26], [1.31, 3.0, 7.75], [2.67, 6.54, 0.83], [2.01, 8.16, 2.94], [1.21, 9.81, 6.52], [4.33, 0.32, 8.99], [7.1, 9.02, 3.47], [10.6, 9.49, 3.43], [4.87, 2.72, 7.95], [9.53, 2.76, 8.42], [9.15, 5.38, 9.06], [7.0, 7.43, 1.25], [1.5, 8.48, 8.81], [3.52, 10.0, 4.43], [9.2, 7.01, 2.37], [5.13, 1.52, 0.34], [6.76, 3.8, 9.42], [3.26, 4.28, 2.23], [0.78, 7.75, 5.26], [8.83, 10.52, 5.76], [8.03, 5.18, 3.67], [5.75, 6.59, 8.01], [6.5, 1.97, 3.52], [9.74, 8.85, 0.25], [7.79, 1.75, 10.53], [9.77, 7.54, 7.79], [3.64, 5.05, 7.13], [7.57, 8.36, 7.26], [3.91, 4.67, 10.05], [3.17, 6.02, 4.61], [6.85, 10.01, 10.63], [0.73, 3.72, 2.0], [3.85, 8.8, 7.53], [10.49, 1.59, 6.21], [5.4, 5.76, 2.64], [7.86, 2.35, 5.99], [8.83, 7.54, 4.83], [6.93, 0.7, 7.97], [5.42, 10.7, 2.29], [3.96, 2.41, 3.97], [0.09, 6.13, 0.66], [1.64, 3.53, 4.97], [10.22, 4.69, 6.21], [3.52, 9.64, 0.54], [9.57, 3.25, 3.75], [6.04, 7.23, 5.06], [1.72, 0.17, 9.63], [1.21, 6.27, 7.21], [4.77, 8.17, 2.71], [1.26, 0.97, 4.26], [9.69, 0.24, 8.99], [2.86, 1.12, 6.7], [8.48, 4.9, 0.85], [4.95, 7.75, 10.32], [8.17, 0.53, 1.93], [7.51, 5.38, 6.69], [6.26, 3.38, 1.5], [5.93, 10.23, 5.47], [10.45, 1.02, 0.56]], "Ti": [[10.27, 7.68, 3.8], [5.18, 9.7, 3.79], [0.53, 8.04, 7.27], [1.37, 1.99, 5.99], [7.98, 6.68, 7.99], [6.56, 1.46, 1.79]]}}, "density": {"method": "The volume that VASP's r²SCAN+rVV10 gave after the learned potential's quench.", "known_error": "It was 4% from the measured density (root mean square) in 45 oxide glasses and dense films.", "g_per_cm3": 7.98}, "thermal_conductivity": {"method": "Calculated by the harmonic theory of Allen and Feldman, in r²SCAN+rVV10 without spin, by our plane-wave PAW DFT code. That relaxed the cell's atoms again at its volume, to 0.003 eV/Å, and found its force constants by perturbation theory, at 500 eV and Γ. They were interpolated to 4×4×4 wavevectors, with the long-ranged forces of the Born charges. A mode's diffusivity sums its couplings to the others by the heat flux, and we gave that sum's delta function a Gaussian's standard deviation of 1.1 meV, which is four spacings of the lower half of the modes. The modes have Bose–Einstein statistics, and the structure is frozen at every temperature. Anharmonicity, the long free paths of sound waves, any electrons' heat and a film's interfaces are left out.", "known_error": "It usually reads low, and it failed its check on films. For about 55 bulk oxide glasses at room temperature, it gave a median 0.8 of the measured value, and 0.65 to 1.1 for eight in ten. About a quarter of those were measured as diffusivities, which we multiplied by our own heat capacities. For 19 oxide and nitride films the median was 0.8 too, but that range was 0.5 to 1.6, and it predicted the changes between one laboratory's films no better than assuming none. In–Zn and In–Ga–Zn oxides read 0.45 to 0.75, and no oxide of Hf or Zr could be checked. Other temperatures are nearly unchecked, and the cold values can be much lower still, as Si₃N₄'s was at 100 K.", "at_300_k_w_per_m_k": 0.815, "along_x_y_and_z_at_300_k_w_per_m_k": [0.876, 0.789, 0.781], "by_temperature_w_per_m_k": {"100 K": 0.404, "150 K": 0.558, "200 K": 0.673, "250 K": 0.756, "300 K": 0.815, "400 K": 0.889, "500 K": 0.929, "600 K": 0.954}}, "dielectric_response": {"method": "Perturbation theory in r²SCAN+rVV10 by our DFT code, on a shifted 2×2×2 mesh, with the ions' part from the harmonic modes at Γ. One soft mode can dominate that part in a cell.", "known_error": "These weren't themselves checked against measurements. In 356 oxide cells both constants were a median 2% above those of a method in VASP, whose static constant erred by about 25% against measured oxides. That one was 1.6 to 1.8 times too high for five of nine films with much La or Zr, and only 0.4 to 0.6 of the four highest measured constants, those of Nb₂O₅, SrTa₂O₆, LaLuO₃ and a bismuth borate.", "electronic_dielectric_constant": 4.51, "static_dielectric_constant": 21.6, "mean_born_charges_e": {"Hf": 5.0, "La": 4.36, "O": -2.53, "Ti": 4.73}}, "run_times": ["r²SCAN+rVV10 relaxation, perturbation theory with a field and Allen–Feldman sums in our DFT code (99 atoms): 765 s on 16 vCPUs (AMD EPYC)."]}